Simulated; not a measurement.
{"formula": "(NH4)2PaF7", "space_group": "P2_1/c", "property": "spin–orbit splittings at the band edges", "method": {"name": "r²SCAN with spin–orbit coupling", "program": "dft", "known_error": "In our tests on 11 semiconductors with no atom heavier than tellurium, r²SCAN's split-off energies were typically 5% under the measured ones (in Carrier and Wei, arXiv:cond-mat/0403409), while its gaps are usually too narrow, and its spin splittings have had only one test against measurement (Sakano et al., arXiv:1205.3005)."}, "notes": ["The bands, and so the gap, were made self-consistent with spin–orbit coupling, with no atom moved.", "The crystal has an inversion, which with time reversal keeps every level twofold, so no band's spins are split.", "Coordinates of k are in the reciprocal axes of the conventional cell.", "The remaining notes are on the crystal's structure and ground state.", "Few compounds of Pa have been made, so a missing competing phase is likelier than usual.", "Where empty 5f levels set the gap, that in r²SCAN+rVV10 can be far narrower than a hybrid functional's, and we haven't tested it against measurement.", "With spin–orbit coupling a gap in r²SCAN+rVV10 is usually too narrow, so it needn't be nearer the real one than the gap without."], "caution": "The crystal's structure or ground state is in some doubt; see the notes after the results.", "values": {"r²SCAN_gap_without_the_coupling_eV": 4.63, "r²SCAN_gap_with_the_coupling_eV": 4.3, "valence_top_at": "near k = (0.33, 0, −0.08)", "conduction_bottom_at": "near k = (0.17, 0.5, −0.5)", "valence_spin_splitting_meV": 0, "valence_spin_splitting_coefficient_α_eV_Å": 0, "conduction_spin_splitting_meV": 0, "conduction_spin_splitting_coefficient_α_eV_Å": 0}, "structure": {"cell": {"a": 8.069, "b": 6.838, "c": 11.717, "beta": 90.36}, "sites": [["N", "4e", 0.0567, 0.0356, 0.3283], ["N", "4e", 0.4355, 0.5162, 0.1698], ["H", "4e", 0.0287, 0.5578, 0.1085], ["H", "4e", -0.0012, 0.0504, 0.2508], ["H", "4e", 0.1082, 0.6015, 0.8342], ["H", "4e", 0.1489, 0.1384, 0.336], ["H", "4e", 0.3491, 0.5937, 0.2157], ["H", "4e", 0.3756, 0.0918, 0.6252], ["H", "4e", 0.5203, 0.0422, 0.7262], ["H", "4e", 0.4951, 0.6105, 0.1164], ["Pa", "4e", 0.2473, 0.5246, 0.4951], ["F", "4e", 0.0001, 0.5781, 0.5943], ["F", "4e", 0.1856, 0.2461, 0.0783], ["F", "4e", 0.2016, 0.6652, 0.019], ["F", "4e", 0.2065, 0.6638, 0.3246], ["F", "4e", 0.3156, 0.1923, 0.8657], ["F", "4e", 0.3284, 0.5786, 0.6673], ["F", "4e", 0.4911, 0.6647, 0.4551]], "relaxed_in": "r²SCAN+rVV10", "starting_structure": "a measured one from the Crystallography Open Database"}, "ground_state": {"method": "r²SCAN+rVV10", "program": "dft", "energy_above_hull_meV_per_atom": 0, "magnetic_order": "none"}, "notes_on_the_results": {"notes": ["Without the coupling, neither edge is a threefold level that lies clear of the other bands, so no split-off energy is given.", "The remaining notes are on the crystal's structure and ground state.", "The ground state's band edges weren't searched for again with spin–orbit coupling, so its gap with that may be too wide."]}, "run_times": {"this_property": ["r²SCAN single point, 2 runs (72 atoms): 10 s (18 k-points) and 23 s (72 k-points) on 16 vCPUs (AMD EPYC).", "r²SCAN single point with band energies, 3 runs (72 atoms, 18 k-points): from 14 s (bands at 10 k-points) to 42 s (bands at 67 k-points) on 16 vCPUs (AMD EPYC), summing to 78 s.", "r²SCAN+SOC single point with band energies (72 atoms, 18 k-points, with a search for the band edges over many further k-points): 39 s on 16 vCPUs (AMD EPYC).", "Together these used 40 vCPU-minutes."]}}